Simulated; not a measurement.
{"formula": "K2Te", "space_group": "Fm-3m", "property": "relaxed structure and ground state", "method": {"name": "revPBE+D3", "program": "dft", "in_general": "The crystal is relaxed with density functional theory in a plane-wave PAW code, using revPBE+D3, with spin. That is revPBE, a GGA functional, with the D3(BJ) correction for dispersion forces. DFT starts from a learned potential's guess (PET-MAD or PET-OMat) where that lies near the starting structure, and from the starting structure too where the guess goes far. A few collinear magnetic orders are tried wherever a moment survives, and the relaxation keeps the starting symmetry unless such an order lowers it. All this is at 0 K, for perfectly ordered crystals, without zero-point energy, spin–orbit coupling or a Hubbard U.", "caveats": ["Spin–orbit coupling, which is left out, may narrow this gap. In our tests on 257 tellurides, pooled over methods from PBE and r²SCAN to hybrids and G₀W₀, it took 0.2 eV off the gap in the median, and up to 0.6."]}, "values": {"volume_Å3_per_atom": 44.29, "density_g_per_cm3": 2.57, "formation_energy_eV_per_atom": -1.002, "band_gap_eV": 2.47, "least_direct_gap_eV": 2.53, "magnetic_order": "none"}, "structure": {"cell": {"a": 8.1}, "sites": [["K", "8c", 0.25, 0.25, 0.25], ["Te", "4a", 0, 0, 0]], "relaxed_in": "revPBE+D3", "starting_structure": "a measured one from the Crystallography Open Database", "before_relaxation": {"space_group": "Fm-3m", "cell": {"a": 8.152}, "sites": [["K", "8c", 0.25, 0.25, 0.25], ["Te", "4a", 0, 0, 0]]}}, "measured": ["Measured at an unlisted temperature: a = 8.152 Å (Zintl et al., Zeitschrift für Elektrochemie und angewandte physikalische Chemie 40, 588, 1934; COD 1011377). Cells that old were often given in kX units, and so may be 0.2% too short. The relaxed volume is 1.9% smaller."], "notes_on_the_results": {"notes": ["Relaxed K₂Te: space group Fm-3m, 3 atoms in the primitive cell, 44.29 Å³ per atom, 2.57 g/cm³", "Neighbours: K has 4 Te at 3.51 Å [KTe₄ tetrahedron]. Te has 8 K at 3.51 Å [TeK₈ cube].", "Formation energy: −1.002 eV per atom, from bcc K (space group Im-3m) and trigonal Te (space group P3_121).", "Magnetism: no moments survive from a start with parallel spins.", "Band gap (revPBE+D3): 2.47 eV, indirect, from L to Γ. The least direct gap is 2.53 eV, at Γ. Spin–orbit coupling, which is left out, may narrow this gap. In our tests on 257 tellurides, pooled over methods from PBE and r²SCAN to hybrids and G₀W₀, it took 0.2 eV off the gap in the median, and up to 0.6."]}, "run_times": {"this_calculation": ["revPBE+D3 single point (3 atoms, 4×4×4 k-mesh, spin-polarised): 3 s on 4 vCPUs (AMD EPYC).", "revPBE+D3 relaxation, 2 runs (3 atoms): 3 s (4×4×4 k-mesh, 4 steps) and 3 s (7×7×7 k-mesh, 2 steps) on 4 vCPUs.", "revPBE+D3 single point with band energies, 2 runs (3 atoms, 4×4×4 k-mesh): 3 s (bands at 13 k-points) and 4 s (bands at 33 k-points) on 4 vCPUs.", "s-dftd3, D3 dispersion energies at several volumes (3 atoms): 1 s on 4 vCPUs (AMD EPYC).", "Together these used 68 vCPU-seconds."]}}